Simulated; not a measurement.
{"series": "The resistance of grain boundaries in RuAl (CsCl type): symmetric tilt about [001]", "what_changes": "the tilt angle, which is 0° on (100). A member keeps its usual name, which may be another description of the same boundary.", "about": "These values are gathered from the members' own records, and the series may have further members that aren't given here. A pair of members is compared in the methods that have both. The methods disagree on it if two put it in opposite orders, each by more than any stated margin, and it's otherwise too close to tell if one is within that margin. Signs are counted likewise. A percentage is null where the mean size is within the margin. Agreement between methods doesn't show that they're right.", "quantities": [{"quantity": "the specific resistance at 300 K, in fΩ m²", "methods_and_checks": [{"for": ["Σ37 (610)[001] symmetric tilt boundary, at 18.9°", "Σ13 (510)[001] symmetric tilt boundary, at 22.6°", "Σ17 (410)[001] symmetric tilt boundary, at 28.1°", "Σ29 (520)[001] symmetric tilt boundary, at 43.6°", "Σ13 (320)[001] symmetric tilt boundary, at 67.4°", "Σ25 (430)[001] symmetric tilt boundary, at 73.7°", "Σ41 (540)[001] symmetric tilt boundary, at 77.3°"], "about": "Landauer transmission from plane-wave DFT, in r²SCAN, PBEsol and LDA, across one flat, ordered boundary that r²SCAN relaxed from potentials' proposals. The resistance leaves out the perfect crystals' ballistic one. We found no usable measurement of the resistance of a boundary or fault in such a compound. On elemental metals' clean boundaries this method missed its lab check, as in earlier studies, since real polycrystals resisted up to several times as much."}, {"for": ["Σ5 (310)[001] symmetric tilt boundary, at 36.9°", "Σ5 (210)[001] symmetric tilt boundary, at 53.1°", "Σ17 (530)[001] symmetric tilt boundary, at 61.9°"], "about": "Landauer transmission from plane-wave DFT, in r²SCAN, PBEsol and LAK (the meta-GGA of Lebeda, Aschebrock and Kümmel), across one flat, ordered boundary that r²SCAN relaxed from potentials' proposals. The resistance leaves out the perfect crystals' ballistic one. We found no usable measurement of the resistance of a boundary or fault in such a compound. On elemental metals' clean boundaries this method missed its lab check, as in earlier studies, since real polycrystals resisted up to several times as much."}], "members": [{"member": "Σ37 (610)[001] symmetric tilt boundary, at 18.9°", "note": "In PBEsol and LDA: the program warned of lost moment.", "r²SCAN": 0.604, "PBEsol": 0.579, "LDA": 0.579}, {"member": "Σ13 (510)[001] symmetric tilt boundary, at 22.6°", "note": "In PBEsol and LDA: the program warned of lost moment. In PBEsol: the program warned of changed spin.", "r²SCAN": 0.642, "PBEsol": 0.608, "LDA": 0.606}, {"member": "Σ17 (410)[001] symmetric tilt boundary, at 28.1°", "note": "Few or none of the search's random starts led straight to this form, so a lower one may well exist. In LDA: the program warned of lost moment. In LDA: the program warned of changed spin.", "r²SCAN": 1.05, "PBEsol": 1.01, "LDA": 1.0}, {"member": "Σ5 (310)[001] symmetric tilt boundary, at 36.9°", "note": "In the transmission's longer slab r²SCAN leaves a force of 0.11 eV/Å on a relaxed atom.", "r²SCAN": 2.38, "PBEsol": 2.23, "LAK": 2.56}, {"member": "Σ29 (520)[001] symmetric tilt boundary, at 43.6°", "note": "Few or none of the search's random starts led straight to this form, so a lower one may well exist. In PBEsol and LDA: the program warned of lost moment.", "r²SCAN": 2.38, "PBEsol": 2.14, "LDA": 2.11}, {"member": "Σ5 (210)[001] symmetric tilt boundary, at 53.1°", "note": "In the transmission's longer slab r²SCAN leaves a force of 0.16 eV/Å on a relaxed atom.", "r²SCAN": 1.81, "PBEsol": 1.7, "LAK": 1.94}, {"member": "Σ17 (530)[001] symmetric tilt boundary, at 61.9°", "r²SCAN": 1.38, "PBEsol": 1.31, "LAK": 1.48}, {"member": "Σ13 (320)[001] symmetric tilt boundary, at 67.4°", "note": "The bicrystal in which it was searched was distorted even in its grains' middles, so thicker grains may have another form. In PBEsol and LDA: the program warned of lost moment.", "r²SCAN": 1.06, "PBEsol": 1.03, "LDA": 1.02}, {"member": "Σ25 (430)[001] symmetric tilt boundary, at 73.7°", "note": "The bicrystal in which it was searched was distorted even in its grains' middles, so thicker grains may have another form. In PBEsol and LDA: the program warned of lost moment.", "r²SCAN": 0.849, "PBEsol": 0.807, "LDA": 0.803}, {"member": "Σ41 (540)[001] symmetric tilt boundary, at 77.3°", "note": "Few or none of the search's random starts led straight to this form, so a lower one may well exist. The bicrystal in which it was searched was distorted even in its grains' middles, so thicker grains may have another form. In PBEsol and LDA: the program warned of lost moment.", "r²SCAN": 0.564, "PBEsol": 0.543, "LDA": 0.541}], "agreement": {"margin": 0.02, "all methods": {"on_each_member's_sign": {"agree": 10, "disagree": 0}, "on_each_pair's_order": {"agree": 43, "disagree": 0, "too_close_to_tell": 2}}, "PBEsol against r²SCAN": {"on_each_member's_sign": {"agree": 10, "disagree": 0}, "on_each_pair's_order": {"agree": 43, "disagree": 0, "too_close_to_tell": 2}, "mean_difference": -0.0762, "mean_absolute_difference_as_percent_of_the_mean_size": 6.0, "mean_absolute_difference_in_changes_between_members_as_percent_of_their_mean_size": 9.3}, "LDA against r²SCAN": {"on_each_member's_sign": {"agree": 7, "disagree": 0}, "on_each_pair's_order": {"agree": 20, "disagree": 0, "too_close_to_tell": 1}, "mean_difference": -0.07, "mean_absolute_difference_as_percent_of_the_mean_size": 6.9, "mean_absolute_difference_in_changes_between_members_as_percent_of_their_mean_size": 11.8}, "LAK against r²SCAN": {"on_each_member's_sign": {"agree": 3, "disagree": 0}, "on_each_pair's_order": {"agree": 3, "disagree": 0}, "mean_difference": 0.137, "mean_absolute_difference_as_percent_of_the_mean_size": 7.4, "mean_absolute_difference_in_changes_between_members_as_percent_of_their_mean_size": 8.0}}}]}